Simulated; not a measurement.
{"formula": "CaLa2TiO6", "space_group": "P2_1/c", "property": "spin–orbit splittings at the band edges", "method": {"name": "r²SCAN with spin–orbit coupling", "program": "dft", "known_error": "In our tests on 11 semiconductors with no atom heavier than tellurium, r²SCAN's split-off energies were typically 5% under the measured ones (in Carrier and Wei, arXiv:cond-mat/0403409), while its gaps are usually too narrow, and its spin splittings have had only one test against measurement (Sakano et al., arXiv:1205.3005)."}, "notes": ["The bands, and so the gap, were made self-consistent with spin–orbit coupling, with no atom moved.", "The crystal has an inversion, which with time reversal keeps every level twofold, so no band's spins are split.", "Coordinates of k are in the reciprocal axes of the conventional cell.", "The remaining notes are on the crystal's structure and ground state.", "In a wide-gap oxide of Ti, V, Nb, Ta, Mo or W, the gap in r²SCAN is typically 0 to 15% below the measured edge of absorption, by our tests."], "values": {"r²SCAN_gap_without_the_coupling_eV": 3.7, "r²SCAN_gap_with_the_coupling_eV": 3.7, "valence_top_at": "near k = (0.08, 0.42, −0.33)", "conduction_bottom_at": "Γ", "valence_spin_splitting_meV": 0, "valence_spin_splitting_coefficient_α_eV_Å": 0, "conduction_spin_splitting_meV": 0, "conduction_spin_splitting_coefficient_α_eV_Å": 0}, "structure": {"cell": {"a": 5.677, "b": 5.876, "c": 9.906, "beta": 124.73}, "sites": [["Ca", "2a", 0, 0, 0], ["La", "4e", 0.2616, 0.0514, 0.7481], ["Ti", "2d", 0.5, 0, 0.5], ["O", "4e", 0.164, 0.0421, 0.2707], ["O", "4e", 0.2713, 0.6818, 0.0517], ["O", "4e", 0.3837, 0.2202, 0.0619]], "relaxed_in": "r²SCAN", "starting_structure": "a calculated one from the Alexandria database"}, "ground_state": {"method": "r²SCAN", "program": "dft", "energy_above_hull_meV_per_atom": 6, "magnetic_order": "none"}, "notes_on_the_results": {"notes": ["Without the coupling, neither edge is a threefold level that lies clear of the other bands, so no split-off energy is given."]}, "run_times": {"this_property": ["r²SCAN+SOC single point with band energies (20 atoms, 36 k-points, with a search for the band edges over many further k-points): 19 s on 16 vCPUs (AMD EPYC)."]}}